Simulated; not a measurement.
{"formula": "TlFeOsO6", "space_group": "P312", "property": "relaxed structure and formation energy", "method": {"name": "r²SCAN+U (U = 2.5 eV on Fe)", "program": "dft", "known_error": "On oxides and halides with a U in our tests, it missed measured formation enthalpies by 0.03 eV per atom and volumes by 1% on average. Its competing phases and elements may have used any of our builds. Put on one zero, their energies agreed within 0.13 meV per atom in nine of ten, but about one magnetic run in fifty ended in another state."}, "notes": ["The values with spin–orbit coupling rest on a further run, with no atom moved and the spins started along c. All the others leave it out.", "The hull is built from a list of measured and predicted phases of these elements, in the same method. Most of those were relaxed by a learned potential and then loosely by DFT, which in a few left the potential's cell as it was.", "The energies of the metals with a U, and of O₂, F₂ and Cl₂, each have a shift that is fitted to measured formation enthalpies.", "The states at the Fermi level are averaged over about 0.1 eV.", "The formation energy is relative to hcp Tl, Fe's fitted energy, hcp Os and O₂'s fitted energy.", "Our list of phases has no other structure of this formula, so none was compared.", "The magnetic orders were compared without spin–orbit coupling, which is strong on Os, and can change which is lowest.", "r²SCAN+U can choose the wrong magnetic order, or give one to a crystal that really has none."], "caution": "Some of these results are doubtful; see the notes after them.", "structure": {"cell": {"a": 5.178, "c": 4.699}, "sites": [["Tl", "1a", 0, 0, 0], ["Fe", "1d", "1/3", "2/3", 0.5], ["Os", "1f", "2/3", "1/3", 0.5], ["O", "6l", 0.3749, 0.0125, 0.7244]], "relaxed_in": "r²SCAN+U (U = 2.5 eV on Fe)", "before_relaxation": {"source": "a calculated one from the Alexandria database", "space_group": "P312", "cell": {"a": 5.256, "c": 4.921}, "sites": [["Tl", "1a", 0, 0, 0], ["Fe", "1d", "1/3", "2/3", 0.5], ["Os", "1f", "2/3", "1/3", 0.5], ["O", "6l", 0.3845, 0.0146, 0.7181]]}}, "values": {"formation_energy_eV_per_atom": -1.192, "energy_above_hull_meV_per_atom": 92, "band_gap_eV": 0.0, "states_at_fermi_level_per_eV_per_atom": 0.35, "unenhanced_sommerfeld_coefficient_mJ_per_K2_per_mol_of_atoms": 0.83, "density_g_per_cm3": 8.32, "volume_Å3_per_atom": 12.12, "magnetic_order": "ferrimagnetic", "kind_of_order_is_decided_in_this_method": true, "net_moment_μB_per_formula_unit": 3.18, "formation_energy_with_spin_orbit_eV_per_atom": -1.184, "band_gap_with_spin_orbit_eV": 0.0, "states_at_fermi_level_with_spin_orbit_per_eV_per_atom": 0.33, "dimensions_of_bonding": 3, "is_polar": false, "nearest_neighbours_Å": {"Os–O": 1.91, "Fe–O": 2.0, "Tl–O": 2.31}, "neighbours": {"Tl": "6 O at 2.31 Å [TlO₆ octahedron]", "Fe": "6 O at 2.00 Å [FeO₆ octahedron, angles 78 to 95°]", "Os": "6 O at 1.91 Å [OsO₆ octahedron, angles 82 to 93°]", "O": "1 Os at 1.91 Å, 1 Fe at 2.00 Å (Os–O–Fe 100°) and 1 Tl at 2.31 Å"}, "shortest_distances_of_other_pairs_Å": {"Fe–Os": 2.99, "Tl–Fe": 3.8, "Tl–Os": 3.8}, "lowest_mixture_of_other_formulas": [{"formula": "Tl2OsO5", "space_group": "P6_3/m", "share_of_atoms": 0.444, "formation_energy_eV_per_atom": -1.111, "structure_is_by_analogy": true}, {"formula": "Fe2O3", "space_group": "R-3c", "share_of_atoms": 0.278, "formation_energy_eV_per_atom": -1.703, "structure_is_from": "the Materials Project"}, {"formula": "OsO4", "space_group": "C2/c", "share_of_atoms": 0.278, "formation_energy_eV_per_atom": -1.141, "structure_is_from": "the Materials Project"}], "energy_above_that_mixture_meV_per_atom": 92}, "notes_on_the_results": {"notes": ["DFT reaches this structure both by itself and after a learned potential has taken the relaxation's first steps. No distortion of lower symmetry was looked for, except any that an order of spins or orbitals brings, so the crystal may be unstable against one.", "Through its 6 O, Tl shares corners with 6 Fe and 6 Os. Through its 6 O, Fe shares edges with 3 Os, and corners with 6 Tl. Through its 6 O, Os shares edges with 3 Fe, and corners with 6 Tl.", "Occupations of the d shells' natural orbitals, out of 1 for each spin, with U = 2.5 eV on Fe: Fe, majority 1.00 × 3, 0.98 × 2 and minority 0.27 × 2, 0.10, 0.09 × 2.", "The electrons with a U may settle in several states, and this is the lowest that a search found in this cell.", "The crystal comes out as a metal with its U, which suits insulators: a U favours moments, and an order of charges or orbitals that would open a gap can be missed."]}, "run_times": {"relaxation_and_ground_state": ["The learned potential PET-OMat, first guess at the structure, which DFT may not use (9 atoms): 13 s on 4 vCPUs (Intel Xeon).", "r²SCAN+U single point, 21 runs: from 8 s (9 atoms, 4×4×4 k-mesh, spin-polarised, light settings) to 19 s (9 atoms, 150 k-points, spin-polarised, light settings) on 4 vCPUs (Intel Xeon), summing to 5.0 min.", "r²SCAN+U single point, 7 runs (spin-polarised): from 6 s (18 atoms, 96 k-points, light settings) to 2.3 min (18 atoms, 550 k-points) on 16 vCPUs, summing to 3.3 min.", "r²SCAN+U search for the lowest filling of the orbitals, 3 runs (9 atoms, 3×3×3 k-mesh, spin-polarised, light settings): 8 to 10 s each on 4 vCPUs (Intel Xeon), summing to 27 s.", "r²SCAN+U relaxation, 5 runs (spin-polarised): from 19 s (9 atoms, 392 k-points, 6 steps) to 64 s (18 atoms, 168 k-points, 7 steps) on 16 vCPUs (Intel Xeon), summing to 3.4 min.", "r²SCAN+U single point with band energies, 3 runs (9 atoms, 1,100 k-points, spin-polarised): from 17 s (bands at 21 k-points) to 19 s (bands at 266 k-points) on 16 vCPUs (Intel Xeon), summing to 53 s.", "r²SCAN+U single point with density of states (9 atoms, 6×6×6 k-mesh, 12×12×12 k-mesh for the density of states, spin-polarised): 10 s on 16 vCPUs (Intel Xeon).", "r²SCAN+U+SOC single point with density of states (9 atoms, 6×6×6 k-mesh, 12×12×12 k-mesh for the density of states): 59 s on 16 vCPUs (Intel Xeon).", "Together these used 2.7 vCPU-hours."]}}